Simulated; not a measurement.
{"material": "amorphous SiO₂/largely crystalline HfO₂ with an oxide layer of 75% B and 25% Nb", "family": "dipole layers between amorphous silica and largely crystalline hafnia", "design": {"dopant": "Nb", "codopant": "B", "share": 75}, "added_cations_1e14_per_cm2": {"B": 5.44, "Nb": 1.81}, "method": "Learned potentials made this structure. NEP89 quenched the two films, and PET-MAD relaxed them, and then, with every mass set to 25 u, melted the middle of the stack at 5000 K, held it at 3200 K for 4.5 ps, cooled it to 1400 K in 9 ps and then to 100 K, and relaxed it. r²SCAN at 500 eV (PAW, Γ point, dipole correction) then relaxed it for up to 12 steps, towards 0.12 eV/Å. Atoms tagged 0 stayed where the potentials put them, and those tagged 2 moved as one body. The undoped stacks' and crystalline oxides' values were calculated beforehand in the DFT code, with the same PAW files. A threshold shift is the vacuum step of a blank, which is the same stack with a layer of HfO₂, less this stack's.", "check_against_measurements": "This method missed its check: for six elements, differences between mean shifts were 0.32 V off, where 0.25 was allowed and predicting no change gives 0.44. That supports a large change's direction, and not its size. The other quantities are unchecked. No measured shift was compared for B. No measured shift was compared for Nb.", "limits": "There is no silicon channel, gate metal or fixed charge, and the layer was put at the interface by hand. The potentials have no explicit long-range electrostatics. PET-MAD's energies favour large dipoles more than r²SCAN's do, so it probably exaggerates differences between layers. The slab's free faces can set its gap. The melt's height is fixed by an assumed volume for each oxide, which the added thickness mostly repeats.", "note": "This is one small glass. Its step scatters from glass to glass by 0.6 to 1.2 V, depending on the layer, so only the mean of many is a prediction. A state's shares are as the DFT code divides it among the atoms, and another division would give other shares.", "zero_of_the_shifts": "The blank only adds HfO₂ to HfO₂, which should shift nothing, yet its vacuum step lies 0.26 ± 0.05 V from that of the stack with no layer, for an unknown cause. So the zero of these shifts is unsure by about that much, and those from the blank were mostly more negative than the measured ones. This layer's mean shift is negative from the blank and positive from the stack with no layer, so the calculation doesn't show which way it moves a threshold.", "threshold_shift_of_all_cells_V": {"mean": -0.099, "standard_error": 0.079, "cells": 126, "mean_from_the_stack_with_no_layer": 0.168}, "left_out_of_the_mean_because": "the gap was under 0.2 eV", "r2SCAN": {"vacuum_step_hafnia_less_silica_eV": -3.833, "slab_gap_eV": 0.04, "highest_filled_state_shares": {"O": 0.94, "Si": 0.06, "Hf": 0.0, "B": 0.0, "Nb": 0.0}, "lowest_empty_state_shares": {"O": 0.31, "Si": 0.0, "Hf": 0.07, "B": 0.01, "Nb": 0.62}, "threshold_shift_V": 2.567, "largest_force_left_eV_per_angstrom": 0.042, "dopants": {"B": {"effective_coordination_number": 3.01, "oxygen_bond_angstrom": 1.375, "share_of_its_oxygens_on_Si": 0.27, "share_of_its_oxygens_on_Hf": 0.4}, "Nb": {"effective_coordination_number": 5.29, "oxygen_bond_angstrom": 1.962, "share_of_its_oxygens_on_Si": 0.27, "share_of_its_oxygens_on_Hf": 0.64}}, "Si_O_Si_bridges": 42, "oxygens_on_one_Si": 12, "O_O_bonds": 0}, "structure_from_the_learned_potentials": {"cell_angstrom": [10.5, 10.5, 29.0], "elements": "O O Si O O O O O O Si Si O Si Si Si O O O Si O O O Si O O O Si Si O O Si O O O Si O Si O O Si O O O O O Si O Si O Si Si O O Si Si Si O O O O O Si O O O O Si Si O O O O Hf O O Hf Hf O O Hf O O O Hf O O O O O O O O O Hf O O O Hf Hf O O Hf O Hf O O Hf O Hf O Hf O O O Hf O Hf Hf O O O O O Hf Hf O Hf Hf Hf Hf O O O O O O Hf O O O O Hf O O B B O O O O O O B B B Nb O O O O O O Nb O O B", "tags": "0111101110000010111110111110000101101110001000100110001101101110110101012112212111112221121122221122211112222121211112222211211211111122112222221111111111111111111111", "positions_angstrom": [[4.499, 5.243, 8.108], [0.4, 2.088, 11.986], [4.386, 3.9, 12.026], [7.714, 2.045, 17.696], [1.987, 8.842, 11.459], [5.368, 9.921, 7.938], [5.586, 3.313, 16.835], [8.246, 1.76, 11.306], [8.639, 5.437, 11.153], [0.792, 3.009, 8.758], [7.914, 2.068, 6.484], [8.447, 5.785, 8.617], [2.76, 0.124, 5.744], [0.438, 2.083, 5.974], [7.622, 5.282, 9.931], [2.792, 8.955, 5.33], [0.732, 4.604, 11.681], [0.166, 8.079, 9.715], [9.749, 5.026, 12.246], [6.236, 6.148, 9.988], [10.031, 8.989, 12.245], [0.823, 3.657, 5.589], [3.455, 8.524, 10.844], [6.1, 1.234, 9.93], [7.403, 9.306, 12.429], [7.147, 3.717, 9.867], [9.818, 1.597, 10.808], [3.788, 9.513, 8.131], [1.086, 4.467, 8.04], [6.609, 2.054, 5.479], [2.963, 7.455, 6.161], [3.755, 7.064, 10.172], [4.731, 3.863, 5.854], [5.747, 2.971, 11.938], [4.665, 5.809, 9.657], [4.02, 1.155, 5.325], [1.54, 3.19, 11.503], [9.896, 6.332, 13.142], [4.727, 8.736, 11.888], [8.201, 5.135, 7.16], [9.337, 1.757, 5.731], [6.716, 5.608, 6.591], [9.037, 0.466, 13.749], [8.079, 3.522, 7.188], [2.84, 0.066, 7.363], [6.01, 0.874, 8.354], [4.207, 4.571, 10.578], [5.057, 2.26, 6.012], [9.622, 5.495, 6.39], [8.86, 9.462, 13.219], [6.815, 2.43, 10.794], [3.342, 8.028, 7.638], [1.396, 0.926, 5.284], [5.08, 5.308, 6.579], [10.013, 7.142, 14.499], [6.63, 2.143, 16.45], [7.493, 1.018, 7.675], [10.411, 0.154, 10.389], [2.968, 3.097, 12.286], [1.676, 6.366, 6.178], [1.903, 2.886, 9.935], [5.845, 9.478, 12.758], [9.914, 2.71, 9.602], [4.261, 6.503, 5.78], [3.595, 9.657, 9.708], [9.151, 3.844, 13.168], [0.707, 5.04, 6.527], [0.412, 9.11, 10.871], [0.707, 1.94, 7.556], [7.462, 4.618, 18.298], [5.08, 1.998, 7.624], [5.725, 9.095, 14.374], [9.055, 4.649, 22.178], [3.183, 1.99, 18.423], [3.205, 9.841, 14.593], [3.804, 2.063, 23.283], [7.304, 2.064, 23.285], [2.148, 0.051, 16.611], [5.552, 6.012, 23.658], [1.786, 9.007, 18.159], [0.06, 10.157, 18.106], [5.711, 10.09, 20.056], [8.936, 2.215, 19.821], [0.366, 6.226, 19.544], [0.3, 8.786, 21.902], [9.056, 3.207, 23.707], [3.803, 8.785, 21.898], [5.353, 8.021, 16.384], [5.58, 6.729, 14.368], [3.807, 6.064, 21.699], [3.458, 1.993, 15.117], [7.521, 7.468, 18.001], [7.298, 8.784, 21.9], [9.048, 9.898, 22.185], [7.301, 6.065, 21.699], [9.049, 0.764, 23.657], [2.124, 7.592, 19.62], [3.732, 6.391, 19.713], [5.551, 9.902, 22.188], [7.308, 3.535, 21.891], [2.052, 3.205, 23.701], [0.126, 1.0, 19.581], [2.536, 8.306, 16.298], [9.044, 8.731, 18.525], [5.69, 0.764, 16.298], [0.304, 6.066, 21.698], [5.556, 4.652, 22.176], [5.552, 0.767, 23.664], [0.3, 7.308, 23.288], [9.022, 10.158, 20.078], [3.802, 7.31, 23.288], [9.234, 3.856, 16.316], [9.047, 8.453, 23.712], [7.353, 2.313, 15.06], [9.233, 2.335, 14.366], [5.282, 4.818, 19.951], [4.498, 3.586, 18.384], [0.302, 2.062, 23.281], [2.051, 6.01, 23.654], [3.806, 3.534, 21.889], [2.052, 0.763, 23.654], [0.299, 0.815, 21.698], [2.788, 3.898, 16.98], [7.254, 0.976, 19.533], [7.298, 7.309, 23.289], [1.954, 10.417, 19.932], [1.851, 2.13, 16.577], [2.051, 9.897, 22.182], [7.336, 6.163, 19.55], [5.818, 8.744, 18.123], [9.082, 7.349, 19.974], [9.573, 6.188, 15.752], [3.878, 9.474, 18.389], [10.268, 5.147, 17.834], [3.809, 0.815, 21.7], [2.051, 8.452, 23.71], [3.943, 0.601, 19.598], [7.402, 10.004, 18.108], [7.299, 0.815, 21.701], [0.304, 3.535, 21.887], [5.549, 8.456, 23.716], [2.055, 4.649, 22.176], [9.052, 6.012, 23.656], [5.554, 3.209, 23.702], [5.549, 7.904, 15.063], [2.594, 9.563, 15.762], [9.221, 4.82, 20.036], [4.496, 5.009, 13.204], [5.541, 7.355, 19.58], [0.227, 7.678, 18.027], [2.079, 5.038, 20.01], [1.996, 5.962, 16.189], [4.39, 6.139, 13.97], [2.846, 5.251, 16.916], [9.744, 5.118, 16.514], [4.579, 0.644, 14.722], [1.033, 7.582, 14.688], [5.345, 0.551, 13.001], [8.973, 8.403, 14.489], [3.843, 5.698, 17.801], [0.512, 2.223, 15.238], [0.398, 2.418, 18.168], [9.013, 3.579, 18.361], [3.228, 6.746, 14.333], [5.51, 2.053, 19.422], [2.197, 7.046, 15.263]]}, "structure_after_r2SCAN": {"cell_angstrom": [10.5, 10.5, 29.0], "elements": "O O Si O O O O O O Si Si O Si Si Si O O O Si O O O Si O O O Si Si O O Si O O O Si O Si O O Si O O O O O Si O Si O Si Si O O Si Si Si O O O O O Si O O O O Si Si O O O O Hf O O Hf Hf O O Hf O O O Hf O O O O O O O O O Hf O O O Hf Hf O O Hf O Hf O O Hf O Hf O Hf O O O Hf O Hf Hf O O O O O Hf Hf O Hf Hf Hf Hf O O O O O O Hf O O O O Hf O O B B O O O O O O B B B Nb O O O O O O Nb O O B", "tags": "0111101110000010111110111110000101101110001000100110001101101110110101012112212111112221121122221122211112222121211112222211211211111122112222221111111111111111111111", "positions_angstrom": [[4.499, 5.243, 8.108], [0.41, 1.971, 11.987], [4.375, 3.77, 12.008], [7.665, 1.72, 17.731], [1.954, 8.772, 11.456], [5.368, 9.921, 7.938], [5.545, 2.992, 16.857], [8.253, 1.717, 11.339], [8.65, 5.347, 11.17], [0.792, 3.009, 8.758], [7.914, 2.068, 6.484], [8.447, 5.785, 8.617], [2.76, 0.124, 5.744], [0.438, 2.083, 5.974], [7.637, 5.244, 9.926], [2.792, 8.955, 5.33], [0.738, 4.481, 11.701], [0.188, 7.988, 9.628], [9.75, 4.888, 12.249], [6.236, 6.084, 10.024], [9.992, 8.756, 12.201], [0.823, 3.657, 5.589], [3.399, 8.445, 10.813], [6.109, 1.198, 9.936], [7.365, 9.144, 12.43], [7.163, 3.672, 9.87], [9.816, 1.503, 10.8], [3.788, 9.513, 8.131], [1.086, 4.467, 8.04], [6.609, 2.054, 5.479], [2.963, 7.455, 6.161], [3.73, 6.99, 10.156], [4.731, 3.863, 5.854], [5.754, 2.873, 11.945], [4.665, 5.752, 9.664], [4.02, 1.155, 5.325], [1.544, 3.073, 11.489], [9.926, 6.144, 13.209], [4.668, 8.607, 11.895], [8.201, 5.135, 7.16], [9.337, 1.757, 5.731], [6.716, 5.608, 6.591], [9.049, 0.246, 13.717], [8.079, 3.522, 7.188], [2.84, 0.066, 7.363], [6.01, 0.874, 8.354], [4.212, 4.51, 10.599], [5.057, 2.26, 6.012], [9.622, 5.495, 6.39], [8.849, 9.243, 13.178], [6.834, 2.384, 10.789], [3.342, 8.028, 7.638], [1.396, 0.926, 5.284], [5.08, 5.308, 6.579], [9.952, 6.938, 14.565], [6.618, 1.846, 16.45], [7.493, 1.018, 7.675], [10.333, 0.036, 10.436], [2.972, 2.946, 12.262], [1.676, 6.366, 6.178], [1.913, 2.83, 9.92], [5.81, 9.306, 12.747], [9.933, 2.652, 9.629], [4.261, 6.503, 5.78], [3.59, 9.611, 9.718], [9.159, 3.706, 13.189], [0.707, 5.04, 6.527], [0.375, 8.961, 10.811], [0.707, 1.94, 7.556], [7.343, 4.277, 18.41], [5.08, 1.998, 7.624], [5.701, 8.884, 14.362], [8.964, 4.316, 22.266], [3.118, 1.678, 18.5], [3.205, 9.493, 14.738], [3.712, 1.729, 23.371], [7.212, 1.73, 23.373], [2.025, -0.266, 16.689], [5.461, 5.678, 23.746], [1.701, 8.702, 18.251], [-0.044, 9.843, 18.202], [5.629, 9.768, 20.158], [8.844, 1.884, 19.885], [0.272, 5.897, 19.625], [0.208, 8.453, 21.99], [8.965, 2.874, 23.795], [3.712, 8.452, 21.986], [5.343, 7.839, 16.399], [5.503, 6.527, 14.404], [3.716, 5.73, 21.787], [3.368, 1.661, 15.21], [7.421, 7.14, 18.106], [7.206, 8.451, 21.988], [8.957, 9.565, 22.273], [7.21, 5.732, 21.787], [8.958, 0.43, 23.745], [2.07, 7.261, 19.699], [3.643, 6.031, 19.785], [5.46, 9.568, 22.276], [7.217, 3.202, 21.979], [1.961, 2.872, 23.789], [0.038, 0.692, 19.649], [2.505, 7.991, 16.456], [8.953, 8.402, 18.627], [5.679, 0.479, 16.307], [0.212, 5.733, 21.786], [5.465, 4.318, 22.264], [5.461, 0.433, 23.752], [0.209, 6.975, 23.376], [8.932, 9.823, 20.178], [3.711, 6.976, 23.376], [9.14, 3.623, 16.375], [8.956, 8.12, 23.8], [7.366, 2.052, 15.08], [9.206, 2.118, 14.282], [5.192, 4.47, 20.043], [4.455, 3.246, 18.398], [0.21, 1.729, 23.369], [1.96, 5.676, 23.742], [3.714, 3.2, 21.977], [1.96, 0.43, 23.742], [0.208, 0.481, 21.786], [2.728, 3.568, 17.021], [7.18, 0.662, 19.594], [7.207, 6.976, 23.377], [1.872, 10.102, 20.027], [1.76, 1.811, 16.606], [1.96, 9.564, 22.27], [7.224, 5.824, 19.625], [5.729, 8.431, 18.189], [8.985, 7.013, 20.07], [9.476, 5.976, 15.821], [3.807, 9.189, 18.469], [10.156, 4.883, 17.907], [3.718, 0.481, 21.788], [1.96, 8.119, 23.798], [3.863, 0.291, 19.675], [7.314, 9.681, 18.198], [7.208, 0.482, 21.789], [0.212, 3.202, 21.975], [5.457, 8.123, 23.804], [1.964, 4.316, 22.264], [8.961, 5.678, 23.744], [5.463, 2.876, 23.79], [5.514, 7.709, 15.068], [2.55, 9.24, 15.885], [9.146, 4.484, 20.122], [4.44, 4.807, 13.253], [5.423, 7.019, 19.644], [0.151, 7.371, 18.157], [1.976, 4.694, 20.11], [1.917, 5.642, 16.252], [4.323, 5.916, 14.022], [2.766, 4.921, 16.968], [9.636, 4.888, 16.57], [4.523, 0.351, 14.762], [0.967, 7.364, 14.85], [5.297, 0.375, 13.059], [8.934, 8.211, 14.487], [3.758, 5.367, 17.869], [0.412, 1.974, 15.302], [0.326, 2.101, 18.252], [8.937, 3.265, 18.404], [3.151, 6.487, 14.427], [5.447, 1.719, 19.461], [2.124, 6.745, 15.344]]}, "run_times": ["melt and quench of 2 cells with the learned potential PET-MAD, 64 runs (166 atoms): 2,622 to 7,358 s each on 4 vCPUs (AMD EPYC, Intel Xeon).", "r²SCAN relaxation, 128 runs (166 atoms): 108 to 1,376 s each on 16 vCPUs (AMD EPYC, Intel Xeon).", "HSE06 single point, 4 runs (166 atoms): 600 to 848 s each on 16 vCPUs (AMD EPYC, Intel Xeon)."]}